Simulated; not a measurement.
{"formula": "MgTe", "space_group": "P6_3/mmc", "property": "point defect", "of": {"defect": "Cu on Mg's site"}, "method": {"name": "HSE06 supercell at one k-point, with the atoms held where r²SCAN+rVV10 left them after a search in PBEsol, and corrected for its size", "program": "VASP 6.6.1, with our DFT code for the band gap and the permittivities, and pydefect 0.10.1 for the correction", "known_error": "Only two deep acceptors' levels were checked, which were 0.06 and 0.13 eV deeper than measured; it binds localised holes less deeply than our study in r²SCAN, by up to 2 eV in the widest gaps."}, "notes": ["Charges from +3 to −3 were calculated, in a supercell of 48 atoms whose images lie 10.8 Å apart. There, at one mean-value k-point, away from Γ, VASP relaxed 21 defect structures with PBEsol, and then, with r²SCAN+rVV10, the best at each charge that the defect held. A relaxation stops, often at its first step in the second functional, once it is predicted to gain under 4 meV more in the first or 8 meV in the second, and that gain is counted. One that runs out of steps may have up to 50 meV left. The size correction (after Kumagai and Oba) uses a static permittivity of 16.5 to 19.9 by axis.", "Where Cu has a partly filled d or f shell, its levels are less sure, since its structures and spins are r²SCAN's, and a hybrid too can misplace such a shell.", "Only the nearest neighbours are listed, so longer bonds may be left out.", "The remaining notes are on the crystal's structure and ground state.", "The gap in r²SCAN+rVV10 is typically 20 to 30% too narrow, by our tests.", "With spin–orbit coupling a gap in r²SCAN+rVV10 is usually too narrow, so it needn't be nearer the real one than the gap without."], "caution": "Some of these results are doubtful; see the notes after them.", "values": {"host_band_gap_eV": 1.51, "stable_charges": [0, -1], "further_charges_may_be_stable": true, "transition_levels": [{"charges": "0/-1", "above_valence_band_eV": null, "below_conduction_band_eV": null}]}, "structure": {"cell": {"a": 4.191, "c": 6.839}, "sites": [["Mg", "2a", 0, 0, 0], ["Te", "2c", "1/3", "2/3", 0.25]], "relaxed_in": "r²SCAN+rVV10", "starting_structure": "a calculated one from the Open Quantum Materials Database"}, "ground_state": {"method": "r²SCAN+rVV10", "program": "our DFT code", "energy_above_hull_meV_per_atom": 23, "magnetic_order": "none"}, "notes_on_the_results": {"notes": ["VASP then ran HSE06 on three of the defect's structures and on the perfect cell, with the atoms held. Those are the states that were stable in r²SCAN or might become so, and the hybrid hasn't tested any other charge. The valence-band top is the perfect cell's highest level, moved by r²SCAN's step from its k-point to the true top, and the gap of 1.5 eV is HSE06's by our DFT code. These values leave out spin–orbit coupling, which narrows the ground state's gap by 0.25 eV.", "As the Fermi level rises through the gap, the defect's charge goes from 0 to −1. (0/−1) isn't settled: at a charge of 0, the study in r²SCAN, with self-interaction taken out, traps its hole, and the hybrid binds it less than that study does, and by under 0.6 eV if at all, on a structure from that study. It isn't known whether the defect can turn positive.", "Counting from the valence-band top, the study from r²SCAN+rVV10's energies, in the same gap, has (0/−1) at 0.69 eV. That study's energy at a charge of 0 isn't plain r²SCAN's, whose self-interaction tends to spread a carrier. The trapped hole's energy is taken from its orbital, as calculated in the same structure without that carrier.", "At a charge of −1, it has 6 Te at 2.92 to 2.99 Å and 2 Mg at 3.31 Å, where Mg had 6 Te at 2.96 Å and 2 Mg at 3.42 Å.", "With self-interaction taken out, the study in r²SCAN traps a hole 0.69 eV from the valence-band top, at a charge of 0. Methods can differ by half an eV or more on such a carrier, even on one structure.", "These further numbers aren't settled. A state at a charge of 0 isn't counted, since a carrier is bound less than in r²SCAN with its self-interaction taken out. If it is counted, then by HSE06's own states, at 0 and −1, (0/−1) lies 0.28 eV above the valence-band top.", "No starting structure put a second hole into the first one's distortion, so a state with two may lie lower than any here, which would deepen its level or add one.", "The remaining notes are on the crystal's structure and ground state.", "The crystal lies 23 meV per atom above another structure of this formula, a measured one (COD 1538744) in space group P6_3mc."]}, "run_times": {"this_property": ["Our DFT code, r²SCAN single point, 2 runs (4 atoms): 4 s (144 k-points) and 6 s (486 k-points) on 4 vCPUs (AMD EPYC).", "Our DFT code, r²SCAN single point with band energies, 3 runs (4 atoms): from 3 s (144 k-points, bands at 21 k-points) to 7 s (144 k-points, bands at 65 k-points) on 4 vCPUs (AMD EPYC), summing to 15 s.", "Our DFT code, HSE06 single point with band energies (4 atoms, 196 k-points, bands at 2 k-points): 23 s on 16 vCPUs (AMD EPYC).", "Our DFT code, r²SCAN DFPT Γ-point phonons, permittivity and Born charges with their ground state (4 atoms, 196 k-points, 600-point k-mesh for the density and further k-points of its own for the field's response): 49 s on 4 vCPUs (AMD EPYC).", "pydefect, finite-size charge corrections, 31 runs: 2 to 3 s each on 4 vCPUs, summing to 67 s.", "Its runs, timed or not, include those on the perfect crystal, and the semilocal search for the defect's structures."]}}